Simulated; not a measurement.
{"formula": "VP2O6", "space_group": "C2/c", "property": "band gap", "method": {"name": "HSE06, without phonons or spin–orbit coupling", "program": "dft", "known_error": "In our tests on seven magnetic oxides of Ti or V, HSE06's gap was 0.9 to 2.2 eV wider than the measured one."}, "notes": ["Whether the gap is direct is judged in the zone of the magnetic cell, which is twice as large as the crystal's primitive cell and folds its bands.", "Excitations within a partly filled d shell can absorb light far below this gap.", "The remaining notes are on the crystal's structure and ground state.", "r²SCAN+U can choose the wrong magnetic order, or give one to a crystal that really has none."], "caution": "The crystal's structure or ground state is in some doubt; see the notes after the results.", "structure": {"cell": {"a": 9.903, "b": 8.915, "c": 4.987, "beta": 107.14}, "sites": [["V", "4e", 0, 0.1018, 0.25], ["P", "8f", 0.21, 0.4094, 0.2341], ["O", "8f", 0.1314, 0.0757, 0.6728], ["O", "8f", 0.1481, 0.2576, 0.1941], ["O", "8f", 0.1476, 0.4973, 0.4519]], "relaxed_in": "r²SCAN+U (U = 1 eV on V)", "starting_structure": "a calculated one from the Alexandria database"}, "values": {"band_gap_eV": 4.16, "gap_type": "direct", "least_direct_gap_eV": 4.16, "sizes_of_the_largest_moments_within_atomic_spheres_μB": {"V": 2.25}}, "ground_state": {"method": "r²SCAN+U", "program": "dft", "energy_above_hull_meV_per_atom": 16, "band_gap_eV": 3.2, "magnetic_order": "antiferromagnetic"}, "notes_on_the_results": {"notes": ["The remaining notes are on the crystal's structure and ground state.", "Learned potentials relaxed some other structures of this formula and put them higher, and DFT didn't calculate them, so one may still be lower."]}, "run_times": {"this_property": ["HSE06 single point with band energies (36 atoms, 16 k-points, bands at 4 k-points, spin-polarised): 61 s on 16 vCPUs (AMD EPYC)."]}}